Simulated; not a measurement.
{"formula": "Sr8MgIn2", "space_group": "Immm", "property": "magnetic ground state among collinear orders", "method": {"name": "r²SCAN", "program": "dft", "known_error": "On metals with no moment on V to Ni or in an f shell in our tests, it told rightly whether a magnet has a net moment or is an antiferromagnet in 4 of 7, gave moments to 7 of 18 that have no magnetic order, and made weak magnets' moments several times too large. Its competing phases and elements may have used any of our builds. Put on one zero, their energies agreed within 0.13 meV per atom in nine of ten, but about one magnetic run in fifty ended in another state."}, "notes": ["The moments are spins alone, and a site's is that within a sphere whose radius is about 0.4 of its atom's shortest bond.", "The polarisation is averaged over about 0.1 eV."], "caution": "Some of these results are doubtful; see the notes after them.", "values": {"magnetic_order": "ferromagnetic", "kind_of_order_is_decided_in_this_method": true, "net_moment_μB_per_formula_unit": 0.68, "magnetisation_T": 0.017, "site_moments_μB": {"Mg": 0.05}, "spin_polarisation_at_fermi_level_percent": 9, "list_of_orders": [{"order": "parallel spins", "energy_meV_per_magnetic_atom": 0}, {"order": "no moments", "energy_meV_per_magnetic_atom": 66}]}, "structure": {"cell": {"a": 5.764, "b": 9.74, "c": 16.409}, "sites": [["Sr", "4g", 0, 0.3226, 0], ["Sr", "4i", 0, 0, 0.1395], ["Sr", "8l", 0, 0.2103, 0.3395], ["Mg", "2b", 0, 0.5, 0.5], ["In", "4j", 0.5, 0, 0.3029]], "relaxed_in": "r²SCAN", "starting_structure": "a calculated one from the Alexandria database"}, "ground_state": {"method": "r²SCAN", "program": "dft", "energy_above_hull_meV_per_atom": 72}, "notes_on_the_results": {"notes": ["By their coarse meshes of k-points, the list's energies can be several meV off.", "DFT often gives a metal weak moments that the real one lacks, so this one's may not be real.", "This is the lowest state found from eight collinear starts. The list's distances and energies, per Mg, are from rougher runs with fewer k-points, on the structure relaxed from parallel spins. With the two compared states relaxed and with the full k-points, the best other state lies 73 meV per Mg higher. Most of the moment lies outside the spheres of the atoms that count as magnetic, so these energies aren't couplings between those atoms' spins."]}}